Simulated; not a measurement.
{"formula": "Sc4Co3Ga", "space_group": "P4/mmm", "property": "Bader charges", "method": {"name": "r²SCAN, with Bader's analysis of the density", "program": "our DFT code", "known_error": "In our tests on over 100 crystals, our DFT code's and VASP's mean charges of an element differed by 0.01 e in the median, and by about 0.3 e at most, in perchlorates, where our DFT code's match a calculation with all the electrons."}, "notes": ["Sites are numbered by element in the order of the structure's list, and are given only where an element's atoms differ by 0.05 e or more.", "A Bader charge is not an oxidation state: in a salt it's usually smaller, and in an alloy it also counts how the atoms share the space.", "Our own script averages the atoms' charges, and gives any maximum of the density on a bond between two like atoms of a non-metal or metalloid to those atoms.", "Electrons between the atoms, as in an electride, count as an atom's unless the density has a maximum there.", "The remaining notes are on the crystal's structure and ground state.", "r²SCAN puts the magnetic metals Cr, Fe and Co too low in energy beside many of their compounds, so one that has been made can seem unstable, most of all where that element is among its competing phases.", "r²SCAN can give a metal moments that are too large, or that the real one lacks, and can choose the wrong order."], "caution": "The crystal's structure or ground state is in some doubt; see the notes after the results.", "values": {"mean_charges_e": {"Sc": 1.44, "Co": -1.42, "Ga": -1.5}, "charges_of_unlike_sites_e": {"Co1": -1.55, "Co2": -1.2, "Co3": -1.51}, "mean_basin_volumes_Å3": {"Sc": 11.2, "Co": 21.3, "Ga": 24.3}}, "structure": {"cell": {"a": 4.521, "c": 6.507}, "sites": [["Sc", "4i", 0, 0.5, 0.2369], ["Co", "1a", 0, 0, 0], ["Co", "1b", 0, 0, 0.5], ["Co", "1c", 0.5, 0.5, 0], ["Ga", "1d", 0.5, 0.5, 0.5]], "relaxed_in": "r²SCAN", "starting_structure": "a calculated one from the Alexandria database"}, "ground_state": {"method": "r²SCAN", "program": "our DFT code", "energy_above_hull_meV_per_atom": 20, "magnetic_order": "ferromagnetic"}, "notes_on_the_results": {"notes": ["The remaining notes are on the crystal's structure and ground state.", "Another structure of this formula, one built by analogy with a form of Sc₄Co₃Ru, in space group P4/mmm too but with its atoms arranged differently, lies 17 meV per atom below the crystal."]}, "run_times": {"this_property": ["Our DFT code, r²SCAN single point with Bader charges (8 atoms, 640 k-points, spin-polarised): 2.1 min on 4 vCPUs (Intel Xeon)."]}}